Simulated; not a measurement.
{"formula": "Ca2Au5Ga3", "space_group": "P-4m2", "property": "relaxed structure and formation energy", "method": {"name": "r²SCAN", "program": "dft", "known_error": "On alloys and other crystals with few anions or none in our tests, it missed measured formation enthalpies by 0.05 eV per atom and volumes by 1.5% on average. Its competing phases and elements may have used any of our builds. Put on one zero, their energies agreed within 0.13 meV per atom in nine of ten, but about one magnetic run in fifty ended in another state."}, "notes": ["A learned potential took the relaxation's first steps, and DFT finished it. No distortion of lower symmetry was looked for, except any that an order of spins or orbitals brings, so the crystal may be unstable against one.", "The values with spin–orbit coupling rest on a further run, with no atom moved. All the others leave it out.", "The hull is built from a list of measured and predicted phases of these elements, in the same method. Most of those were relaxed by a learned potential and then loosely by DFT, which in a few left the potential's cell as it was.", "In our tests the cohesive energies of 22 transition metals missed by 0.4 eV per atom on average, and a compound carries its elements' errors in proportion.", "The states at the Fermi level are averaged over about 0.1 eV.", "A label such as Au1 counts that element's sites, in the structure's order.", "The formation energy is relative to fcc Ca, fcc Au and α-Ga.", "Our list of phases has no other structure of this formula, so none was compared."], "values": {"formation_energy_eV_per_atom": -0.531, "energy_above_hull_meV_per_atom": 78, "cohesive_energy_eV_per_atom": 3.51, "band_gap_eV": 0.0, "states_at_fermi_level_per_eV_per_atom": 0.32, "unenhanced_sommerfeld_coefficient_mJ_per_K2_per_mol_of_atoms": 0.77, "density_g_per_cm3": 10.34, "volume_Å3_per_atom": 20.46, "magnetic_order": "none", "formation_energy_with_spin_orbit_eV_per_atom": -0.538, "band_gap_with_spin_orbit_eV": 0.0, "states_at_fermi_level_with_spin_orbit_per_eV_per_atom": 0.33, "dimensions_of_bonding": 3, "is_polar": false, "nearest_neighbours_Å": {"Au–Ga": 2.46, "Ga–Ga": 2.59, "Au–Au": 2.81, "Ca–Au": 3.14}, "neighbours": {"Ca": "10 Au (4 at 3.14, 4 at 3.59 and 2 at 3.60 Å) and 6 Ga (4 at 3.27 and 2 at 3.60 Å)", "Au1 and Au2": "8 Au at 2.81 to 2.96 Å and 4 Ca at 3.59 Å [distorted cuboctahedron]", "Au3": "8 Ga (4 at 2.59 and 4 at 2.96 Å) and 4 Ca at 3.60 Å [distorted cuboctahedron]", "Au4": "1 Ga at 2.46 Å, 4 Au at 2.81 Å and 4 Ca at 3.14 Å", "Ga1": "4 Ga at 2.59 Å, 4 Au at 2.96 Å and 4 Ca at 3.60 Å [distorted cuboctahedron]", "Ga2": "3 Au (1 at 2.46 and 2 at 2.59 Å), 2 Ga at 2.59 Å and 4 Ca at 3.27 Å"}, "lowest_mixture_of_other_formulas": [{"formula": "CaAu2Ga2", "space_group": "P4/nmm", "share_of_atoms": 0.5, "formation_energy_eV_per_atom": -0.605, "structure_is_by_analogy": true}, {"formula": "CaAu3Ga", "space_group": "Pa-3", "share_of_atoms": 0.5, "formation_energy_eV_per_atom": -0.614, "structure_is_from": "the Materials Project"}], "energy_above_that_mixture_meV_per_atom": 78}, "structure": {"cell": {"a": 4.181, "c": 11.707}, "sites": [["Ca", "2g", 0, 0.5, 0.2493], ["Au", "1a", 0, 0, 0], ["Au", "1b", 0.5, 0.5, 0], ["Au", "1c", 0.5, 0.5, 0.5], ["Au", "2g", 0, 0.5, 0.8402], ["Ga", "1d", 0, 0, 0.5], ["Ga", "2g", 0, 0.5, 0.6305]], "relaxed_in": "r²SCAN", "before_relaxation": {"source": "a calculated one from the Alexandria database", "space_group": "P-4m2", "cell": {"a": 4.203, "c": 11.973}, "sites": [["Ca", "2g", 0, 0.5, 0.2469], ["Au", "1a", 0, 0, 0], ["Au", "1b", 0.5, 0.5, 0], ["Au", "1c", 0.5, 0.5, 0.5], ["Au", "2g", 0, 0.5, 0.8396], ["Ga", "1d", 0, 0, 0.5], ["Ga", "2g", 0, 0.5, 0.6319]]}}, "notes_on_the_results": {"notes": ["No lower state came from starting with parallel spins."]}, "run_times": {"relaxation_and_ground_state": ["The learned potential PET-MAD, first guess at the structure, which DFT may not use (10 atoms): 19 s on 4 vCPUs (AMD EPYC).", "r²SCAN single point, 5 runs (10 atoms): from 18 s (144 k-points, light settings) to 43 s (432 k-points) on 4 vCPUs (Intel Xeon), summing to 2.5 min.", "r²SCAN relaxation, 2 runs (10 atoms): 20 s (196 k-points, 6 steps) and 48 s (432 k-points, 5 steps) on 16 vCPUs (Intel Xeon).", "r²SCAN single point with band energies (10 atoms, 256 k-points, bands at 121 k-points): 21 s on 16 vCPUs (Intel Xeon).", "r²SCAN single point with density of states (10 atoms, 147 k-points, 1,176-point k-mesh for the density of states): 12 s on 16 vCPUs (AMD EPYC).", "r²SCAN+SOC single point with density of states (10 atoms, 147 k-points, 1,176-point k-mesh for the density of states): 2.0 min on 16 vCPUs (Intel Xeon).", "Together these used 70 vCPU-minutes."]}}